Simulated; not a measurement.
{"material": "amorphous Si₆₄Mg₂₇Ca₉ oxynitride with 23% N", "nominal_atomic_percent": {"Ca": 3.64, "Mg": 10.93, "N": 13.69, "O": 45.84, "Si": 25.9}, "how_its_cells_were_made": "The learned potential PET-MAD-S 1.6 cooled 6 melts of about 102 atoms (starting temperature 3700 to 4200 K) at 80 to 92 K/ps, with its pressure corrected to DFT's, to 45% of their starting temperature, and then to 300 K in a few ps. VASP, in r²SCAN+rVV10 without spin, then relaxed each glass's atoms and volume at 0 K. Springs kept the hot anions from pairing. So fast a quench leaves more disorder than a real glass has, and the composition may really crystallise or unmix.", "cell": "Number 3 of 6. One cell's values scatter about the glass's.", "atoms_in_the_cell": {"Ca": 4, "Mg": 11, "N": 14, "O": 46, "Si": 26}, "structure": {"method": "A learned potential's quench, last relaxed in r²SCAN+rVV10 by our DFT code.", "cubic_cell_side_angstrom": 10.898, "positions_angstrom": {"Ca": [[2.8, 7.2, 6.9], [1.85, 9.92, 5.4], [8.86, 0.07, 4.07], [5.81, 0.88, 9.4]], "Mg": [[6.49, 2.91, 3.6], [7.57, 2.29, 6.25], [10.88, 6.07, 5.66], [10.82, 1.34, 6.58], [4.5, 1.79, 1.27], [7.07, 5.56, 4.74], [4.4, 8.39, 10.29], [6.75, 3.9, 9.18], [3.34, 9.7, 1.98], [2.31, 6.95, 3.5], [0.61, 4.23, 7.84]], "N": [[10.35, 1.37, 10.02], [10.17, 4.21, 0.69], [9.9, 6.58, 9.72], [5.89, 5.82, 1.56], [5.75, 8.3, 6.52], [6.82, 1.2, 4.71], [7.71, 2.28, 10.06], [1.92, 2.65, 3.9], [7.89, 3.06, 2.02], [0.37, 10.14, 0.79], [7.91, 5.3, 10.35], [0.42, 1.86, 1.67], [10.28, 4.12, 3.46], [1.66, 2.96, 10.43]], "O": [[7.61, 7.56, 0.3], [8.07, 3.87, 4.97], [3.75, 7.09, 8.96], [6.05, 3.28, 7.31], [1.16, 8.37, 9.61], [5.38, 0.1, 6.8], [3.59, 4.65, 0.44], [3.02, 0.8, 2.06], [5.14, 9.84, 4.37], [4.75, 8.36, 1.63], [3.5, 3.26, 6.19], [9.75, 1.92, 5.05], [4.86, 3.35, 2.36], [3.32, 9.34, 7.07], [4.3, 2.37, 10.21], [3.82, 6.01, 2.67], [5.9, 7.3, 3.9], [1.85, 1.09, 6.03], [7.86, 6.42, 6.2], [1.49, 5.47, 4.42], [1.0, 10.87, 3.4], [8.42, 8.92, 6.17], [3.06, 4.48, 8.82], [6.22, 1.04, 0.93], [0.82, 6.28, 7.78], [9.91, 9.23, 3.06], [10.53, 10.41, 6.05], [4.51, 5.49, 7.02], [1.56, 4.33, 1.95], [2.99, 9.49, 0.1], [5.26, 9.62, 9.01], [4.06, 1.17, 4.71], [0.89, 2.33, 7.99], [1.71, 0.19, 9.45], [1.74, 8.58, 2.64], [0.21, 7.96, 5.6], [8.46, 5.69, 2.19], [7.55, 7.69, 8.5], [5.51, 5.22, 9.53], [8.83, 0.66, 1.22], [8.92, 1.78, 7.64], [5.55, 4.34, 4.87], [9.77, 3.87, 8.97], [10.19, 8.51, 7.95], [10.52, 4.23, 6.12], [3.51, 7.84, 4.79]], "Si": [[7.43, 6.02, 0.95], [9.16, 4.16, 2.13], [7.65, 1.83, 0.86], [0.14, 7.42, 8.77], [10.38, 0.73, 0.71], [10.05, 8.94, 6.38], [5.14, 7.05, 2.43], [4.95, 4.03, 6.33], [3.23, 3.57, 10.17], [9.65, 3.51, 4.93], [2.83, 2.08, 5.28], [1.53, 9.76, 10.42], [8.21, 6.98, 9.77], [5.06, 8.32, 4.95], [1.03, 1.67, 9.43], [9.14, 2.22, 9.16], [4.87, 9.54, 7.45], [5.45, 0.41, 5.14], [4.28, 5.62, 8.67], [9.57, 4.94, 10.2], [1.64, 1.35, 2.76], [4.52, 4.77, 1.74], [7.39, 7.79, 6.84], [0.74, 3.37, 0.91], [0.42, 9.55, 2.45], [1.12, 4.14, 3.52]]}}, "density": {"method": "The volume that VASP's r²SCAN+rVV10 gave after the learned potential's quench.", "known_error": "It was 4% from the measured density (root mean square) in 45 oxide glasses and dense films.", "g_per_cm3": 2.68}, "thermal_conductivity": {"method": "Calculated by the harmonic theory of Allen and Feldman, in r²SCAN+rVV10 without spin, by our plane-wave PAW DFT code. That relaxed the cell's atoms again at its volume, to 0.003 eV/Å, and found its force constants by perturbation theory, at 500 eV and Γ. They were interpolated to 4×4×4 wavevectors, with the long-ranged forces of the Born charges. A mode's diffusivity sums its couplings to the others by the heat flux, and we gave that sum's delta function a Gaussian's standard deviation of 1.5 meV, which is four spacings of the lower half of the modes. The modes have Bose–Einstein statistics, and the structure is frozen at every temperature. Anharmonicity, the long free paths of sound waves, any electrons' heat and a film's interfaces are left out.", "known_error": "It usually reads low, and it failed its check on films. For about 55 bulk oxide glasses at room temperature, it gave a median 0.8 of the measured value, and 0.65 to 1.1 for eight in ten. About a quarter of those were measured as diffusivities, which we multiplied by our own heat capacities. For 19 oxide and nitride films the median was 0.8 too, but that range was 0.5 to 1.6, and it predicted the changes between one laboratory's films no better than assuming none. In–Zn and In–Ga–Zn oxides read 0.45 to 0.75, and no oxide of Hf or Zr could be checked. Other temperatures are nearly unchecked, and the cold values can be much lower still, as Si₃N₄'s was at 100 K.", "at_300_k_w_per_m_k": 0.961, "along_x_y_and_z_at_300_k_w_per_m_k": [0.964, 1.0, 0.913], "by_temperature_w_per_m_k": {"100 K": 0.44, "150 K": 0.641, "200 K": 0.783, "250 K": 0.886, "300 K": 0.961, "400 K": 1.06, "500 K": 1.12, "600 K": 1.16}}, "dielectric_response": {"method": "Perturbation theory in r²SCAN+rVV10 by our DFT code, on a shifted 2×2×2 mesh, with the ions' part from the harmonic modes at Γ. One soft mode can dominate that part in a cell.", "known_error": "These weren't themselves checked against measurements. In 356 oxide cells both constants were a median 2% above those of a method in VASP, whose static constant erred by about 25% against measured oxides. That one was 1.6 to 1.8 times too high for five of nine films with much La or Zr, and only 0.4 to 0.6 of the four highest measured constants, those of Nb₂O₅, SrTa₂O₆, LaLuO₃ and a bismuth borate.", "electronic_dielectric_constant": 2.74, "static_dielectric_constant": 11.6, "mean_born_charges_e": {"Ca": 2.38, "Mg": 2.05, "N": -2.08, "O": -1.76, "Si": 3.01}}, "run_times": ["r²SCAN+rVV10 relaxation, perturbation theory with a field and Allen–Feldman sums in our DFT code (101 atoms): 451 s on 16 vCPUs (AMD EPYC)."]}